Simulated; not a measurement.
{"formula": "Sr4Au3Bi", "space_group": "I4/mmm", "property": "relaxed structure and formation energy", "method": {"name": "r²SCAN", "program": "our DFT code", "known_error": "On alloys and other crystals with few anions or none in our tests, it missed measured formation enthalpies by 0.05 eV per atom and volumes by 1.5% on average. Its competing phases and elements may have used any of our builds. Put on one zero, their energies agreed within 0.13 meV per atom in nine of ten, but about one magnetic run in fifty ended in another state."}, "notes": ["A learned potential took the relaxation's first steps, and DFT finished it. No distortion of lower symmetry was looked for, except any that an order of spins or orbitals brings, so the crystal may be unstable against one.", "The values with spin–orbit coupling rest on a further run, with no atom moved. All the others leave it out. In our tests on six compounds, our DFT code and VASP differed by 0.01 eV per atom on average in the coupling's effect on the formation energy.", "The hull is built from a list of measured and predicted phases of these elements, in the same method. Most of those were relaxed by a learned potential and then loosely by DFT, which in a few left the potential's cell as it was.", "In our tests the cohesive energies of 22 transition metals missed by 0.4 eV per atom on average, and a compound carries its elements' errors in proportion.", "Without spin–orbit coupling, which lowers free atoms of Tl, Pb, Bi and Po, the cohesive energy is too high.", "The states at the Fermi level are averaged over about 0.1 eV.", "A label such as Au1 counts that element's sites, in the structure's order.", "The formation energy is relative to fcc Sr (ferromagnetic in r²SCAN, unlike the real metal; the moments lower that metal by about 8 meV per Sr atom), fcc Au and rhombohedral Bi.", "Our list of phases has no other structure of this formula, so none was compared."], "values": {"formation_energy_eV_per_atom": -0.841, "energy_above_hull_meV_per_atom": 80, "cohesive_energy_eV_per_atom": 3.31, "band_gap_eV": 0.0, "states_at_fermi_level_per_eV_per_atom": 0.53, "unenhanced_sommerfeld_coefficient_mJ_per_K2_per_mol_of_atoms": 1.26, "density_g_per_cm3": 8.04, "volume_Å3_per_atom": 29.68, "magnetic_order": "none", "formation_energy_with_spin_orbit_eV_per_atom": -0.828, "band_gap_with_spin_orbit_eV": 0.0, "states_at_fermi_level_with_spin_orbit_per_eV_per_atom": 0.45, "dimensions_of_bonding": 3, "is_polar": false, "nearest_neighbours_Å": {"Sr–Au": 3.3, "Sr–Bi": 3.41}, "neighbours": {"Sr": "6 Au (2 at 3.30, 2 at 3.39 and 2 at 3.41 Å), 2 Bi at 3.41 Å and 6 Sr (1 at 3.75, 4 at 3.92 and 1 at 3.99 Å)", "Au1": "8 Sr at 3.41 Å", "Au2": "8 Sr (4 at 3.30 and 4 at 3.39 Å)", "Bi": "8 Sr at 3.41 Å"}, "shortest_distances_of_other_pairs_Å": {"Au–Au": 3.8, "Au–Bi": 3.92}, "lowest_mixture_of_other_formulas": [{"formula": "Sr5AuBi3", "space_group": "P6_3/mcm", "share_of_atoms": 0.375, "formation_energy_eV_per_atom": -1.094, "structure_is_from": "our own calculations"}, {"formula": "SrAu", "space_group": "P2_1/m", "share_of_atoms": 0.333, "formation_energy_eV_per_atom": -0.822, "structure_is_from": "the Materials Project"}, {"formula": "Sr3Au4", "space_group": "Immm", "share_of_atoms": 0.292, "formation_energy_eV_per_atom": -0.812, "structure_is_by_analogy": true}], "energy_above_that_mixture_meV_per_atom": 80}, "structure": {"cell": {"a": 5.538, "c": 15.486}, "sites": [["Sr", "8g", 0, 0.5, 0.129], ["Au", "2a", 0, 0, 0], ["Au", "4e", 0, 0, 0.2452], ["Bi", "2b", 0, 0, 0.5]], "relaxed_in": "r²SCAN", "before_relaxation": {"source": "a calculated one from the Alexandria database", "space_group": "I4/mmm", "cell": {"a": 5.563, "c": 15.668}, "sites": [["Sr", "8g", 0, 0.5, 0.1287], ["Au", "2a", 0, 0, 0], ["Au", "4e", 0, 0, 0.247], ["Bi", "2b", 0, 0, 0.5]]}}, "notes_on_the_results": {"notes": ["No lower state came from starting with parallel or opposed spins."]}, "run_times": {"relaxation_and_ground_state": ["The learned potential PET-MAD, first guess at the structure, which DFT may not use (8 atoms): 13 s on 4 vCPUs (AMD EPYC).", "Our DFT code, r²SCAN single point, 9 runs (8 atoms): from 7 s (200 k-points, light settings) to 19 s (147 k-points, spin-polarised, light settings) on 4 vCPUs (AMD EPYC), summing to 2.0 min.", "Our DFT code, r²SCAN single point, 4 runs (16 atoms, spin-polarised, light settings): from 12 s (100 k-points) to 18 s (128 k-points) on 16 vCPUs (AMD EPYC), summing to 55 s.", "Our DFT code, r²SCAN relaxation (8 atoms, 200 k-points, 4 steps): 14 s on 4 vCPUs (AMD EPYC).", "Our DFT code, r²SCAN single point with band energies (8 atoms, 200 k-points, bands at 99 k-points): 27 s on 4 vCPUs (AMD EPYC).", "Our DFT code, r²SCAN single point with density of states (8 atoms, 72 k-points, 576-point k-mesh for the density of states): 21 s on 4 vCPUs (AMD EPYC).", "Our DFT code, r²SCAN+SOC single point with density of states (8 atoms, 72 k-points, 576-point k-mesh for the density of states): 21 s on 16 vCPUs (AMD EPYC).", "Together these used 33 vCPU-minutes."]}}